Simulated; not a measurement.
{"formula": "Cs2CeCl4F2", "space_group": "C2/m", "property": "orbital make-up of the electronic states", "method": {"name": "r²SCAN+rVV10, with Löwdin's projections of the states", "program": "our DFT code", "known_error": "In our tests on 61 crystals, our DFT code and VASP agreed within 0.05 eV on a centre and 1 point on a share nine times in ten, but another choice of orbitals often changes a share by 10 to 60% of itself, and typically moves a centre by 0.1 eV, or by 0.3 for an early metal's d and 0.7 for a metal's p."}, "notes": ["Our DFT code projects the states on free atoms' orbitals, made orthogonal by Löwdin's method, and our own script averages over energy, so counts and shares are approximate.", "A shell's centre is the mean energy of the middle 80% of its filled states, over all its element's atoms, and its marks are the means around their 10% and 90% points. Its count includes its share of the bonds, so a formally empty shell has one too.", "What a shell has below the lowest energy that is counted, as in the 2s bands of N, O and F, is left out, so its count can be short.", "Energies are from the valence-band top, and states are counted down to −12 eV, or −17 for Cs 5p. A shell may have gaps between its marks, so its centre is a mean and needn't be a level. Weight in a distant band can pull a mark far out, and the centre too.", "The shares of the highest filled and the lowest empty state are means over any states that are degenerate with them. Those within 0.3 eV can differ, since a flatter band nearby can outweigh that state.", "The rest of the states lies in shells that aren't named, such as most elements' outer s, or in no orbital, as between the atoms. Most metals' empty p shells aren't projected on, so their neighbours' counts and shares take in part of that weight.", "The empty d shell of Cs isn't projected on, so the other atoms' shares take in part of that weight.", "The d shell of Ce is wide enough to take in part of the neighbours' states, so its weight in the filled states can be too high.", "These states are calculated without spin–orbit coupling, which would split Ce 4f and Cs 5p.", "The remaining notes are on the crystal's structure and ground state.", "The gap of a halide in r²SCAN+rVV10 is typically 25 to 35% too narrow, by our tests."], "values": {"filled_shells": {"Cs 5p": {"electrons_per_atom": 6.0, "centre_eV": -5.49, "lower_mark_eV": -5.6, "upper_mark_eV": -5.0}, "Ce 5d": {"electrons_per_atom": 1.4, "centre_eV": -2.14, "lower_mark_eV": -3.4, "upper_mark_eV": -0.8}, "Ce 4f": {"electrons_per_atom": 0.9, "centre_eV": -1.21, "lower_mark_eV": -2.5, "upper_mark_eV": -0.3}, "Cl 3p": {"electrons_per_atom": 5.5, "centre_eV": -0.71, "lower_mark_eV": -1.6, "upper_mark_eV": -0.2}, "F 2p": {"electrons_per_atom": 5.4, "centre_eV": -2.64, "lower_mark_eV": -3.4, "upper_mark_eV": -1.8}}, "shares_within_0.3_eV_of_the_valence_band_top_percent": {"Cl 3p": 94, "Ce 4f": 2, "F 2p": 1, "Ce 5d": 1, "the rest": 2}, "shares_within_0.3_eV_of_the_conduction_band_bottom_percent": {"Ce 4f": 96, "Cl 3p": 3}, "shares_of_the_highest_filled_state_percent": {"Cl 3p": 97, "Ce 4f": 2, "the rest": 1}, "shares_of_the_lowest_empty_state_percent": {"Ce 4f": 100}}, "structure": {"cell": {"a": 11.936, "b": 7.576, "c": 5.843, "beta": 100.42}, "sites": [["Cs", "4i", 0.3341, 0, 0.6782], ["Ce", "2a", 0, 0, 0], ["Cl", "8j", 0.1007, 0.2534, 0.7945], ["F", "4i", 0.1398, 0, 0.2736]], "relaxed_in": "r²SCAN+rVV10", "starting_structure": "a calculated one, made by putting other elements into a structure from the Materials Project or the Crystallography Open Database and relaxing it with the learned potential PET-OMat"}, "ground_state": {"method": "r²SCAN+rVV10", "program": "our DFT code", "energy_above_hull_meV_per_atom": 27, "magnetic_order": "none"}, "notes_on_the_results": {"notes": ["The highest energy at which Cs 5p holds most of the states is −5.32 eV, and the next band begins 1.80 eV above that."]}, "run_times": {"this_property": ["Our DFT code, r²SCAN+rVV10 single point with density of states (9 atoms, 80 k-points, 810-point k-mesh for the density of states): 36 s on 16 vCPUs (Intel Xeon)."]}}